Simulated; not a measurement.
{"formula": "BaCu2Se2", "space_group": "Fddd", "property": "electric field gradients and quadrupole couplings", "method": {"name": "r²SCAN", "program": "dft", "known_error": "In our tests on 74 crystals, 83 quadrupole couplings of various elements lay typically 10% from the measured ones, and within 25% four times in five, though small ones can be far off."}, "notes": ["The gradients are for atoms at rest. Vzz is the tensor's principal value of largest size. A coupling is the size of eQVzz/h, for the isotope's tabulated quadrupole moment Q (Stone, IAEA, INDC(NDS)-0833, 2021).", "The remaining notes are on the crystal's structure and ground state.", "r²SCAN puts Cu's and Ag's filled d levels too high, so such a compound's gap is typically 0.6 to 1.1 eV too narrow, and can close."], "values": {"sites": {"Ba": {"Vzz_1e21_V_per_m2": 4.99, "asymmetry": 0.42, "isotope": "137Ba", "quadrupole_coupling_size_MHz": 28.5, "highest_NQR_line_MHz": 14.7}, "Cu": {"Vzz_1e21_V_per_m2": 2.03, "asymmetry": 0.1, "Vzz_axis": "at 87° to its shortest bond (to Se)", "isotope": "63Cu", "quadrupole_coupling_size_MHz": 10.8, "highest_NQR_line_MHz": 5.4}, "Se": {"Vzz_1e21_V_per_m2": -11.0, "asymmetry": 0.25}}}, "structure": {"origin_choice": 2, "cell": {"a": 7.817, "b": 10.705, "c": 10.86}, "sites": [["Ba", "8a", 0.125, 0.125, 0.125], ["Cu", "16f", 0.125, 0.5078, 0.125], ["Se", "16g", 0.125, 0.125, 0.4251]], "relaxed_in": "r²SCAN", "starting_structure": "a calculated one from the Alexandria database"}, "ground_state": {"method": "r²SCAN", "program": "dft", "energy_above_hull_meV_per_atom": 62, "magnetic_order": "none"}, "notes_on_the_results": {"notes": ["Among the atoms of Cu, Vzz lies along 2 different directions.", "By Löwdin's projections, Cu's d orbitals hold 9.83 electrons, and dxy + dx²−y² − (dxz + dyz)/2 − dz² is +0.02, with z along the axis of Vzz. These counts move charge from anions to cations, so they compare only between sites with like neighbours, and to about 0.03 electron. A positive imbalance makes Vzz more positive, but uneven p orbitals, which aren't counted, often outweigh it.", "The remaining notes are on the crystal's structure and ground state.", "Another structure of this formula, a measured one (COD 1521194) in space group Pnma, lies 61 meV per atom below the crystal."]}, "run_times": {"this_property": ["r²SCAN single point with electric field gradients (10 atoms, 192 k-points): 29 s on 4 vCPUs (Intel Xeon).", "r²SCAN single point (10 atoms, 192 k-points): 36 s on 4 vCPUs (Intel Xeon).", "Together these used 4.3 vCPU-minutes."]}}